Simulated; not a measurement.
{"formula": "Y2Fe2Si2C", "space_group": "C2/m", "property": "surface energy and work function", "of": {"face": "(2 0 -1)", "termination": "Si, with Fe at 0.48 Å beneath it as cut"}, "method": {"name": "r²SCAN on a slab", "program": "dft", "known_error": "In our r²SCAN tests on four faces of Fe and Ni, work functions were 0.25 to 1.0 eV too low, and Fe's mean surface energy matched measurement; other magnets' are untested."}, "notes": ["Those differ slightly, which adds to the error of any difference between the runs, and can by itself fail a check.", "The slab was started in the crystal's magnetic order, and no other was tried at the face.", "The surface stress is rough: in our test on one face of a metal, it went from 0.8 to 1.9 N/m with the mesh and the thickness.", "The moments are sizes, for each element's outermost atoms, however deep those lie. Each is within a sphere whose radius is about 0.4 of its atom's shortest bond, so a change in that bond at the face changes the value by that alone.", "The cut breaks 19.2 Y–Si (3.03 to 3.04 Å), 9.6 Fe–Si (2.35 Å), 9.6 Y–Fe (3.15 Å) and 4.8 Fe–Fe (2.90 Å) bonds per nm², for the two new faces together.", "The slab is bare and stoichiometric. A learned potential (PET-OMat) chose its cut and starting positions, from which r²SCAN relaxed it. A reconstruction may have been missed, and no other thickness was tried.", "The remaining notes are on the crystal's structure and ground state.", "r²SCAN can give a metal moments that are too large, or that the real one lacks, and can choose the wrong order."], "caution": "The crystal's structure or ground state is in some doubt; see the notes after the results.", "structure": {"cell": {"a": 10.711, "b": 3.938, "c": 6.812, "beta": 130.12}, "sites": [["Y", "4i", 0.4413, 0, 0.707], ["Fe", "4i", 0.2007, 0, 0.0978], ["Si", "4i", 0.1595, 0, 0.7143], ["C", "2a", 0, 0, 0]], "relaxed_in": "r²SCAN", "starting_structure": "a calculated one from the Materials Project", "slab": {"atoms": 28, "thickness_A": 10.5, "surface_cell": {"a": 5.65, "b": 7.88, "gamma": 69.6}}}, "values": {"surface_energy_J_per_m2": 1.88, "work_function_eV": 4.86, "tensile_surface_stress_averaged_over_directions_N_per_m": 0.3, "outer_atoms_move_out_from_slab_middle_A": {"Si": 0.02}, "moment_within_spheres_of_topmost_atoms_μB": {"Fe": 1.62}, "their_moment_within_spheres_in_the_crystal_μB": {"Fe": 1.48}}, "ground_state": {"method": "r²SCAN", "program": "dft", "energy_above_hull_meV_per_atom": 0, "magnetic_order": "antiferromagnetic"}, "notes_on_the_results": {"notes": ["The remaining notes are on the crystal's structure and ground state.", "In its magnetic order, a distortion shifts atoms by up to 0.02 Å, which is averaged out in the structure that is given."]}, "run_times": {"this_property": ["The learned potential PET-OMat, first guess at the structure, which DFT may not use (14 atoms): 15 s on 4 vCPUs (AMD EPYC).", "The learned potential PET-OMat, screening and relaxations of candidate slabs, 4 runs: from 44 s (at most 96 atoms, 1 face) to 3.1 min (at most 96 atoms, 14 faces) on 16 vCPUs (Intel Xeon), summing to 6.3 min.", "r²SCAN relaxation in a fixed cell, 4 runs (spin-polarised, cell with vacuum): from 66 s (28 atoms, 35 k-points, 5 steps) to 7.0 min (84 atoms, 15 k-points, 10 steps) on 16 vCPUs (AMD EPYC), summing to 13 min.", "r²SCAN single point, 8 runs (spin-polarised): from 84 s (28 atoms, 70 k-points, cell with vacuum) to 4.1 min (84 atoms, 28 k-points, cell with vacuum) on 16 vCPUs (AMD EPYC), summing to 18 min.", "r²SCAN relaxation in a fixed cell (84 atoms, 15 k-points, spin-polarised, cell with vacuum, 8 steps): 2.9 h on 16 vCPUs (AMD EPYC).", "r²SCAN single point (84 atoms, 28 k-points, spin-polarised, cell with vacuum): 42 min on 32 vCPUs (AMD EPYC).", "Together these used 79 vCPU-hours.", "These runs were for 5 cuts of its faces together."]}}